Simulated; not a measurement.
{"formula": "CaCrO4", "space_group": "I4_1/amd", "property": "Seebeck coefficient against doping and temperature", "of": {"carriers": "holes"}, "method": {"name": "Boltzmann equation at a constant relaxation time, on r²SCAN's bands with spin–orbit coupling", "program": "The DFT code and BoltzTraP2 26.3.1"}, "notes": ["BoltzTraP2 interpolated the bands from 77 k-points that symmetry leaves distinct, and misses further points near the edges by about 1 meV.", "Each mass is that of one parabolic band with as many holes and the same conductivity or Seebeck coefficient.", "The values without an axis are for grains of all orientations side by side.", "While one sign of carrier conducts, the coefficient depends on how the relaxation time changes with energy, and not on its length. The second set of values has scattering in proportion to the density of states, which in doped crystals missed measurements by more, nearly always falling short, and sometimes had the wrong sign.", "Doping only moves the Fermi level in the static crystal's bands, which is crude at 10²¹ per cm³. Phonon drag and polarons are left out, and whether the crystal can be so doped or so heated isn't calculated.", "The remaining notes are on the crystal's structure and ground state.", "In a chromate or an alkali metal's vanadate, the gap in r²SCAN can be too wide, as four were by 15 to 23% in our tests."], "caution": "Some of these results are doubtful; see the notes after them.", "values": {"net_doping_per_cm3": [1e+18, 1e+19, 1e+20, 1e+21], "seebeck_coefficient_microvolt_per_K": {"300 K": [725, 527, 331, 155], "600 K": [836, 638, 441, 251], "900 K": [883, 685, 487, 291]}, "seebeck_coefficient_with_scattering_by_density_of_states_microvolt_per_K": {"300 K": [667, 469, 274, 96], "600 K": [762, 563, 366, 179], "900 K": [823, 624, 427, 235]}, "seebeck_coefficient_by_axis_microvolt_per_K": {"a": {"300 K": [718, 519, 323, 148], "600 K": [828, 630, 433, 244], "900 K": [877, 679, 481, 285]}, "c": {"300 K": [762, 564, 367, 185], "600 K": [864, 666, 468, 273], "900 K": [901, 703, 505, 307]}}, "conductivity_over_relaxation_time_1e18_per_ohm_m_s": {"300 K": [0.0057, 0.057, 0.57, 5.6], "600 K": [0.0054, 0.054, 0.53, 5.3], "900 K": [0.0049, 0.049, 0.48, 4.8]}, "conductivity_over_relaxation_time_by_axis_1e18_per_ohm_m_s": {"a": {"300 K": [0.0072, 0.072, 0.71, 6.7], "600 K": [0.0062, 0.062, 0.62, 6.0], "900 K": [0.0055, 0.055, 0.55, 5.3]}, "c": {"300 K": [0.0029, 0.029, 0.3, 3.4], "600 K": [0.0036, 0.036, 0.36, 3.7], "900 K": [0.0036, 0.036, 0.36, 3.6]}}, "fermi_level_below_the_valence_band_top_eV": {"300 K": [-0.15, -0.09, -0.03, 0.05], "600 K": [-0.37, -0.25, -0.13, 0.0], "900 K": [-0.61, -0.43, -0.25, -0.06]}, "conductivity_mass_in_electron_masses": {"300 K": [4.9, 4.9, 4.9, 5.0], "600 K": [5.3, 5.3, 5.3, 5.4], "900 K": [5.8, 5.8, 5.8, 5.9]}, "seebeck_mass_in_electron_masses": {"300 K": [6.0, 6.0, 6.0, 6.4], "600 K": [7.1, 7.1, 7.1, 7.4], "900 K": [6.8, 6.8, 6.8, 6.8]}, "highest_power_factor_over_relaxation_time_1e10_W_per_m_K2_s": {"300 K": 14, "600 K": 33, "900 K": 40}, "doping_at_that_power_factor_per_cm3": {"300 K": 1e+21, "600 K": 1e+21, "900 K": 1e+21}, "seebeck_coefficient_at_that_power_factor_microvolt_per_K": {"300 K": 155, "600 K": 251, "900 K": 291}, "gap_of_these_bands_eV": 2.6}, "structure": {"origin_choice": 2, "cell": {"a": 7.23, "c": 6.254}, "sites": [["Ca", "4a", 0, 0.75, 0.125], ["Cr", "4b", 0, 0.25, 0.375], ["O", "16h", 0, 0.0702, 0.2154]], "relaxed_in": "r²SCAN", "starting_structure": "a measured one from the Crystallography Open Database"}, "ground_state": {"method": "r²SCAN", "program": "dft", "energy_above_hull_meV_per_atom": 0, "magnetic_order": "none"}, "notes_on_the_results": {"notes": ["The bands have a gap of 2.60 eV, against a gap of 2.60 eV without spin–orbit coupling.", "Within 0.3 eV of their top, the valence bands have maxima at Γ (one valley), at a point near k = (0, 0, 0.36) (2 valleys, shared by 2 bands, 0.13 eV lower) and at a point near k = (0.5, 0.5, 0.19) (4 valleys, 0.29 eV lower). Here k is in the reciprocal axes of the conventional cell. Valleys with a barrier of under 15 meV between them count as one.", "The highest power factor is sought among the dopings of 10¹⁷ to 10²¹ per cm³ that give the coefficient the carriers' own sign, and leave the Fermi level within 0.5 eV of the gap. At 300, 600 and 900 K it is still rising at one of those limits."], "on_the_method": {"known_error": "In our only tests with gaps over 1 eV in r²SCAN, on three oxides and TiCoSb, whose gaps reach 2.2 eV, it fell short of all 14 measured coefficients, typically by a third."}}, "run_times": {"this_property": ["r²SCAN+SOC single point with band energies, 2 runs (12 atoms, 4×4×4 k-mesh): 13 s (bands at 36 k-points) and 15 s (bands at 65 k-points) on 16 vCPUs (AMD EPYC).", "BoltzTraP2, band interpolation and Boltzmann transport (12 atoms, 12 bands, 77 irreducible k-points): 5 s on 4 vCPUs (AMD EPYC).", "BoltzTraP2, band interpolation and search for valleys (12 atoms, 12 bands, 77 irreducible k-points): 2 s on 4 vCPUs (AMD EPYC).", "Together these used 7.9 vCPU-minutes."]}}